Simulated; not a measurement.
{"formula": "CaB3O3(OH)5·4H2O", "space_group": "P2_1/c", "property": "the elastic constants, and the bulk, shear and Young's moduli, in a hybrid", "method": {"name": "small strains in a hybrid, starting from the crystal as relaxed in PBE0", "program": "dft", "run_in": "PBE0", "in_general": "The crystal is strained slightly along each independent direction, in the hybrid that relaxed it and its own magnetic order. Each cell's atoms are relaxed on a coarse k-mesh, and r²SCAN's change of stress on a fine one corrects for that, except in a magnetic or correlated insulator, or where a strain nearly closes r²SCAN's gap. The moduli are Hill's means at 0 K. The DFT code relaxes the crystal and each strained cell's atoms, and gives the stresses. Our own scripts combine them and fit the constants."}, "structure": {"cell": {"a": 8.401, "b": 12.188, "c": 10.641, "beta": 113.99}, "sites": [["Ca", "4e", 0.1568, 0.1308, 0.0351], ["H", "4e", 0.0135, 0.7034, 0.7788], ["H", "4e", 0.1824, 0.7419, 0.0133], ["H", "4e", 0.2185, -0.0316, 0.448], ["H", "4e", 0.1792, 0.1217, 0.5963], ["H", "4e", 0.3, 0.0869, 0.3242], ["H", "4e", 0.3271, 0.5984, 0.6358], ["H", "4e", 0.3309, 0.6104, 0.8276], ["H", "4e", 0.3608, 0.1651, 0.6089], ["H", "4e", 0.3929, 0.1013, 0.8962], ["H", "4e", 0.3484, 0.7336, 0.8038], ["H", "4e", 0.3547, 0.2106, 0.3378], ["H", "4e", 0.4233, 0.6173, 0.1671], ["H", "4e", 0.4847, 0.6477, 0.4673], ["B", "4e", 0.0148, 0.5362, 0.7568], ["B", "4e", 0.1736, 0.6031, 0.4272], ["B", "4e", 0.2206, 0.5693, 0.213], ["O", "4e", -0.0164, 0.6494, 0.7063], ["O", "4e", 0.0241, 0.5315, 0.3644], ["O", "4e", 0.0968, 0.0092, 0.6705], ["O", "4e", 0.1012, 0.7078, 0.4493], ["O", "4e", 0.1991, 0.5203, 0.8527], ["O", "4e", 0.2361, 0.1802, 0.5681], ["O", "4e", 0.2682, 0.6223, 0.3361], ["O", "4e", 0.3011, 0.5938, 0.126], ["O", "4e", 0.2939, 0.5519, 0.5549], ["O", "4e", 0.3532, 0.1441, 0.287], ["O", "4e", 0.3998, 0.1592, 0.9594], ["O", "4e", 0.402, 0.6636, 0.8021]], "relaxed_in": "PBE0", "starting_structure": "one from the Crystallography Open Database (Clark, Acta Crystallographica, 1959, doi:10.1107/S0365110X59000457), to which we added H by geometry"}, "values": {"bulk_modulus_in_GPa": null, "shear_modulus_in_GPa": null, "Young's_modulus_in_GPa": null}, "notes_on_the_results": {"notes": ["There are no elastic constants in PBE0. The strained cells are first relaxed in r²SCAN, from PBE0's structure. There a strain of about 1% moves atoms by up to 0.97 Å, too far for the stresses to be taken as linear in it. So in that functional, and at that lattice, the crystal is very soft along that motion, or unstable. Atoms of the site H13 move furthest, one of them roughly along [012], under the strain ε₂ = +1%, ε₄ = −1.5% (x along a and y in the plane of a and b)."]}, "run_times": {"this_calculation": ["r²SCAN relaxation in a fixed cell for the elastic constants, 9 runs (116 atoms, 20 k-points): from 43 s (7 steps) to 4.8 min (8 steps) on 16 vCPUs, summing to 21 min."]}}